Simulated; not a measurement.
{"formula": "Ti2GeSi", "space_group": "P2_1/m", "property": "shifts of the vibrations at Γ with pressure", "method": {"name": "harmonic modes at Γ, from force constants by perturbation theory in r²SCAN, in cells with 2% less and more volume, with the shape and atoms relaxed", "program": "The DFT code, with our own scripts for the modes and their slopes", "known_error": "In our only test on a metal, Sb, the slope was nearly twice the measured one, while in 14 insulators without moments, half of 62 measured slopes, all under 10 cm⁻¹ per GPa, were met within 0.4."}, "notes": ["A Grüneisen parameter is −d ln ν/d ln V, and a slope is that times the frequency over the bulk modulus, both at zero pressure and 0 K.", "In our tests, two codes' Grüneisen parameters differed by up to 0.15 for lines above 170 cm⁻¹, and mostly by up to 0.4 for those from 90 to 150, and none under 90 was compared. For a line near 90 cm⁻¹ that pressure softens fast, they were −5.9 and −4.4.", "The cell's angles change too, so the axes' changes needn't add up to the volume's.", "The k-points can move a metal's low modes far: in our tests a denser mesh raised one by half in one metal, and made a large imaginary one real in another."], "caution": "Some of these results are doubtful; see the notes after them.", "structure": {"cell": {"a": 5.04, "b": 3.675, "c": 6.623, "beta": 90.23}, "sites": [["Ti", "2e", 0.126, 0.25, 0.1672], ["Ti", "2e", 0.3637, 0.25, 0.6872], ["Ge", "2e", 0.8379, 0.25, 0.5505], ["Si", "2e", 0.6421, 0.25, 0.043]], "relaxed_in": "r²SCAN", "starting_structure": "an ordered model of a disordered alloy, made by putting other elements into a structure from the Materials Project or the Crystallography Open Database and relaxing it with the learned potential PET-OMat"}, "values": {"highest_mode_slope_cm-1_per_GPa": 4.9, "highest_mode_gruneisen_parameter": 1.56, "least_gruneisen_parameter_of_modes_from_50_cm-1": 1.2, "modes": [{"frequency_cm-1": 139, "symmetry": "Ag", "allowed_in": "Raman", "gruneisen_parameter": 1.5, "slope_cm-1_per_GPa": 1.4, "kinetic_energy_and_motion": "Ge 65%, Ti 29%"}, {"frequency_cm-1": 139, "symmetry": "Bu", "allowed_in": "infrared", "gruneisen_parameter": 1.2, "slope_cm-1_per_GPa": 1.2, "kinetic_energy_and_motion": "Ti 42%, Ge 35%, Si 23%"}, {"frequency_cm-1": 159, "symmetry": "Bg", "allowed_in": "Raman", "gruneisen_parameter": 1.8, "slope_cm-1_per_GPa": 2.0, "kinetic_energy_and_motion": "Ti 56%, Ge 40%"}, {"frequency_cm-1": 169, "symmetry": "Ag", "allowed_in": "Raman", "gruneisen_parameter": 1.4, "slope_cm-1_per_GPa": 1.7, "kinetic_energy_and_motion": "Ge 55%, Ti 44%"}, {"frequency_cm-1": 213, "symmetry": "Au", "allowed_in": "infrared", "gruneisen_parameter": 1.74, "slope_cm-1_per_GPa": 2.6, "kinetic_energy_and_motion": "Ge 60%, Si 21%, Ti 19%"}, {"frequency_cm-1": 223, "symmetry": "Ag", "allowed_in": "Raman", "gruneisen_parameter": 1.75, "slope_cm-1_per_GPa": 2.7, "kinetic_energy_and_motion": "Ti 84%"}, {"frequency_cm-1": 231, "symmetry": "Bu", "allowed_in": "infrared", "gruneisen_parameter": 1.41, "slope_cm-1_per_GPa": 2.3, "kinetic_energy_and_motion": "Ti 46%, Ge 41%"}, {"frequency_cm-1": 232, "symmetry": "Au", "allowed_in": "infrared", "gruneisen_parameter": 2.01, "slope_cm-1_per_GPa": 3.2, "kinetic_energy_and_motion": "Ti 99%"}, {"frequency_cm-1": 233, "symmetry": "Bg", "allowed_in": "Raman", "gruneisen_parameter": 2.02, "slope_cm-1_per_GPa": 3.3, "kinetic_energy_and_motion": "Ti 100%"}, {"frequency_cm-1": 254, "symmetry": "Bu", "allowed_in": "infrared", "gruneisen_parameter": 1.95, "slope_cm-1_per_GPa": 3.4, "kinetic_energy_and_motion": "Ti 79%, Ge 20%"}, {"frequency_cm-1": 256, "symmetry": "Ag", "allowed_in": "Raman", "gruneisen_parameter": 1.84, "slope_cm-1_per_GPa": 3.3, "kinetic_energy_and_motion": "Ti 88%"}, {"frequency_cm-1": 265, "symmetry": "Ag", "allowed_in": "Raman", "gruneisen_parameter": 1.77, "slope_cm-1_per_GPa": 3.3, "kinetic_energy_and_motion": "Ti 53%, Ge 35%"}, {"frequency_cm-1": 275, "symmetry": "Bg", "allowed_in": "Raman", "gruneisen_parameter": 1.93, "slope_cm-1_per_GPa": 3.7, "kinetic_energy_and_motion": "Ge 60%, Ti 36%; stretches Ge–Ge"}, {"frequency_cm-1": 292, "symmetry": "Bu", "allowed_in": "infrared", "gruneisen_parameter": 1.68, "slope_cm-1_per_GPa": 3.4, "kinetic_energy_and_motion": "Ti 67%, Ge 29%"}, {"frequency_cm-1": 302, "symmetry": "Ag", "allowed_in": "Raman", "gruneisen_parameter": 1.74, "slope_cm-1_per_GPa": 3.6, "kinetic_energy_and_motion": "Ti 65%, Ge 34%"}, {"frequency_cm-1": 344, "symmetry": "Bu", "allowed_in": "infrared", "gruneisen_parameter": 1.59, "slope_cm-1_per_GPa": 3.8, "kinetic_energy_and_motion": "Si 62%, Ti 37%"}, {"frequency_cm-1": 346, "symmetry": "Ag", "allowed_in": "Raman", "gruneisen_parameter": 1.37, "slope_cm-1_per_GPa": 3.3, "kinetic_energy_and_motion": "Si 73%, Ti 26%"}, {"frequency_cm-1": 349, "symmetry": "Au", "allowed_in": "infrared", "gruneisen_parameter": 1.55, "slope_cm-1_per_GPa": 3.7, "kinetic_energy_and_motion": "Si 64%, Ti 33%"}, {"frequency_cm-1": 387, "symmetry": "Bu", "allowed_in": "infrared", "gruneisen_parameter": 1.41, "slope_cm-1_per_GPa": 3.8, "kinetic_energy_and_motion": "Si 68%, Ti 32%"}, {"frequency_cm-1": 410, "symmetry": "Ag", "allowed_in": "Raman", "gruneisen_parameter": 1.48, "slope_cm-1_per_GPa": 4.2, "kinetic_energy_and_motion": "Si 90%; stretches Si–Si"}, {"frequency_cm-1": 451, "symmetry": "Bg", "allowed_in": "Raman", "gruneisen_parameter": 1.56, "slope_cm-1_per_GPa": 4.9, "kinetic_energy_and_motion": "Si 92%; stretches Si–Si"}], "bulk_modulus_GPa": 144, "percent_change_of_axes_for_1_percent_of_volume": {"a": 0.3, "b": 0.29, "c": 0.41}}, "ground_state": {"method": "r²SCAN", "program": "dft", "energy_above_hull_meV_per_atom": 15, "magnetic_order": "none"}, "notes_on_the_results": {"notes": ["If it's really a metal, free electrons largely hide the infrared lines.", "A separate calculation of its harmonic spectrum, by frozen waves, found no imaginary mode at its own wavevectors."]}, "run_times": {"this_property": ["r²SCAN relaxation in a fixed cell, 7 runs (8 atoms, 700 k-points): from 16 s (2 steps) to 26 s (4 steps) on 16 vCPUs (AMD EPYC), summing to 2.3 min.", "r²SCAN DFPT Γ-point phonons with their ground state, 3 runs (8 atoms, 700 k-points): 14 to 16 min each on 16 vCPUs (AMD EPYC), summing to 44 min.", "Together these used 12 vCPU-hours."]}}